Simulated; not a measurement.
{"formula": "Sc2CoNi3", "space_group": "P6_3/mmc", "property": "altermagnetism and spin splitting", "method": {"name": "r²SCAN", "program": "dft", "known_error": "Its classing of a given order agreed with a second analysis for all 137 antiferromagnets in our tests, so it is as sure as the calculated order and structure."}, "notes": ["The remaining notes are on the crystal's structure and ground state.", "r²SCAN puts the magnetic metals Cr, Fe and Co too low in energy beside many of their compounds, so one that has been made can seem unstable, most of all where that element is among its competing phases.", "r²SCAN can give a metal moments that are too large, or that the real one lacks, and can choose the wrong order."], "caution": "The crystal's structure or ground state is in some doubt; see the notes after the results.", "structure": {"cell": {"a": 4.898, "c": 7.855}, "sites": [["Sc", "4f", "1/3", "2/3", 0.0615], ["Co", "2a", 0, 0, 0], ["Ni", "6h", 0.8327, 0.6654, 0.25]], "relaxed_in": "r²SCAN", "starting_structure": "a calculated one from the Alexandria database"}, "values": {"is_altermagnet": false, "largest_spin_moment_within_a_sphere_μB": 1.68, "best_other_order_less_best_altermagnet_meV_per_magnetic_atom": -64}, "ground_state": {"method": "r²SCAN", "program": "dft", "energy_above_hull_meV_per_atom": 45, "magnetic_order": "antiferromagnetic"}, "notes_on_the_results": {"notes": ["In the calculated order, spins are parallel out to 3.93 Å, and opposed in 2/3 of the Co–Co pairs at 4.90 Å and in 2/3 at 6.28 Å. The real crystal's pattern can be another.", "It isn't an altermagnet, since a translation takes one spin's atoms to the other's, which makes the two spins' bands the same at every k-point. Of the orders that were searched, the best altermagnet lies 64 meV per Co higher. That compares the best order of each sort on the structure and k-points of the search's rougher runs, and so leaves out what each gains by relaxing.", "The remaining notes are on the crystal's structure and ground state.", "In its magnetic order, a distortion strains the crystal by up to 0.7% and shifts atoms by up to 0.05 Å, which is averaged out in the structure that is given."]}}